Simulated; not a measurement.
{"formula": "CrRhZnGa", "space_group": "F-43m", "property": "optical response and colour of a metal", "method": {"name": "r²SCAN", "program": "dft", "known_error": "In our tests on 21 metals, its reflectance near 633 nm missed the measured one by 4 percentage points in the median, but by 19 to 28 in copper, TiN and AuAl₂, and in an earlier test by 38 in VN."}, "notes": ["The spectrum is that of independent particles, without local fields or spin–orbit coupling. The free electrons' damping isn't calculated, but taken as 0.1 eV. The transitions between bands are smeared by 0.1 eV, and their lifetimes, which would smooth peaks and dips, are left out.", "A reflectance is a flat surface's at normal incidence, and the colour is that of its mirror reflection in daylight. They and ε are means over polarisations. The film is free-standing and has that mean ε, and the sunlight is AM1.5G. The sphere is far smaller than the wavelength, and a value for a range is a mean over photon energy. The dip is the lowest clear local minimum from 390 to 750 nm, and its place is only rough.", "These are the figures of the magnetic order that is given, and can change much with that order. The plasma energy and colour can be far off if the moments are false.", "The lowest plasmon is taken as the first energy at which ε₁ rises through zero with an ε₂ under 2, or under 5 if that zero is sharp. The strongest peak of energy loss can lie far higher. Over 8 eV ε₁ often grazes zero, so the plasmon can be many eV wide, and another zero could have counted. Its energy hasn't been tested against measurement.", "The remaining notes are on the crystal's structure and ground state.", "r²SCAN puts the magnetic metals Cr, Fe and Co too low in energy beside many of their compounds, so one that has been made can seem unstable, most of all where that element is among its competing phases.", "r²SCAN can give a metal moments that are too large, or that the real one lacks, and can choose the wrong order."], "structure": {"cell": {"a": 6.03}, "sites": [["Cr", "4a", 0, 0, 0], ["Rh", "4b", 0.5, 0.5, 0.5], ["Zn", "4c", 0.25, 0.25, 0.25], ["Ga", "4d", 0.75, 0.75, 0.75]], "relaxed_in": "r²SCAN", "starting_structure": "a calculated one from the Open Quantum Materials Database"}, "values": {"unscreened_plasma_energy_of_free_electrons_eV": 5.43, "lowest_plasmon_eV": 18.23, "interband_onset_eV": null, "reflectance_percent": {"450 nm": 46, "550 nm": 48, "633 nm": 45, "650 nm": 44}, "permittivity_at_633_nm": {"ε1": 4.4, "ε2": 15}, "dip_in_reflectance": {"wavelength_nm": 690, "reflectance_percent": 43}, "interband_ε2": {"0.5 eV": 23, "0.75 eV": 16, "1 eV": 13, "1.25 eV": 13, "1.5 eV": 13, "2 eV": 15, "3 eV": 11, "5 eV": 8.1}, "colour_CIELAB": {"L*": 74, "a*": -2, "b*": 2, "C*": 3}, "sunlight_absorbed_by_an_opaque_piece_percent": 47, "daylight_through_a_10_nm_film_percent": 29, "absorption_of_a_small_sphere_in_water_um2_per_um3": {"400 to 700 nm": 17, "700 to 1350 nm": 9.1}, "mean_interband_ε2_from_800_to_2500_nm": 15}, "ground_state": {"method": "r²SCAN", "program": "dft", "energy_above_hull_meV_per_atom": 35, "magnetic_order": "ferromagnetic"}, "notes_on_the_results": {"notes": ["The mean ε₁ first rises through zero at 1.48 eV, but with an ε₂ of 14 that is too damped to count as a plasmon. The lowest zero that is sharp, or has little loss, is the plasmon at 18.23 eV.", "Up to 8 eV, the mean ε₂ of the transitions between bands has local peaks of 16 at 2.2 eV and 9.7 at 5.5 eV. It is already over 1 at 0.3 eV, the lowest energy that is looked at, so no onset is given. A clear window, in which it stays under 1 just above the plasmon, is looked for only where the plasmon lies under 5 eV.", "Between 0.5 and 5 eV, a small sphere of it in water absorbs with its most prominent peak at 4.60 eV, where its cross-section for each volume is 48 μm² per μm³ and ε is 1.2 + 7.2i. The sphere's plasmon needs ε₁ near −3.5 and a small ε₂."]}, "run_times": {"this_property": ["r²SCAN single point with independent-particle optics (4 atoms, 16×16×16 k-mesh, 58 bands, k·p interpolation between the k-points, spin-polarised): 79 s on 4 vCPUs (AMD EPYC)."]}}